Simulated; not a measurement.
{"formula": "Ni5Pt", "space_group": "Amm2", "property": "band gap", "method": {"name": "HSE06, without phonons or spin–orbit coupling", "program": "dft", "known_error": "In our tests HSE06 closed several narrow gaps, of up to 0.3 eV, and an optical one of 0.75 eV. A zero can also be false where the real crystal has a lower symmetry."}, "notes": ["The remaining notes are on the crystal's structure and ground state.", "r²SCAN can give a metal moments that are too large, or that the real one lacks, and can choose the wrong order."], "caution": "The crystal's structure or ground state is in some doubt; see the notes after the results.", "values": {"band_gap_eV": 0.0}, "structure": {"cell": {"a": 4.144, "b": 2.582, "c": 12.954}, "sites": [["Ni", "2a", 0, 0, 0], ["Ni", "2a", 0, 0, 0.3257], ["Ni", "2a", 0, 0, 0.6606], ["Ni", "2b", 0.5, 0, 0.2098], ["Ni", "2b", 0.5, 0, 0.5547], ["Pt", "2b", 0.5, 0, 0.8819]], "relaxed_in": "r²SCAN", "starting_structure": "a calculated one from the Alexandria database"}, "ground_state": {"method": "r²SCAN", "program": "dft", "energy_above_hull_meV_per_atom": 81, "band_gap_eV": 0.0, "band_gap_with_spin_orbit_eV": 0.0, "magnetic_order": "ferromagnetic"}, "notes_on_the_results": {"notes": ["Neither spin has a gap at the Fermi level in HSE06.", "The remaining notes are on the crystal's structure and ground state.", "Another structure of this formula, one from Alexandria in space group Cmmm, lies 73 meV per atom below the crystal."]}, "run_times": {"this_property": ["HSE06 single point with band energies (6 atoms, 288 k-points, bands at 10 k-points, spin-polarised): 2.2 min on 16 vCPUs (Intel Xeon).", "HSE06 single point (6 atoms, 288 k-points, spin-polarised): 66 s on 16 vCPUs (AMD EPYC).", "Together these used 53 vCPU-minutes."]}}